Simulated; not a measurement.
{"formula": "YCrO4", "space_group": "I4_1/amd", "property": "the elastic constants, and the bulk, shear and Young's moduli", "method": {"name": "small strains, starting from the crystal as relaxed in PBE+D3", "program": "our DFT code", "run_in": "PBE+D3", "as_run": ["Our DFT code strained the relaxed crystal, in PBE+D3."], "in_general": "The cell is strained slightly along each independent direction, its atoms are relaxed, and the elastic constants are read from the stresses, in the ground state's own method and magnetic order. The moduli are Hill's means for a dense polycrystal at 0 K. They say how a perfect crystal gives at first, and nothing of when it yields or breaks. Our DFT code, VASP or ABINIT gives the forces and stresses, and our own scripts fit the constants to them. Outside our DFT code they also relax the atoms, and they correct VASP's stress for its cutoff.", "caveats": ["The ground state's runs didn't search the filling of the open d or f shell, so a state of lower energy, perhaps with a gap, may have been missed."]}, "notes": ["Our DFT code strained the relaxed crystal, in PBE+D3."], "caution": "Some of these results are doubtful; see the notes after them.", "values": {"bulk_modulus_in_GPa": null, "shear_modulus_in_GPa": null, "Young's_modulus_in_GPa": null}, "structure": {"origin_choice": 2, "cell": {"a": 7.136, "c": 6.367}, "sites": [["Y", "4a", 0, 0.75, 0.125], ["Cr", "4b", 0, 0.25, 0.375], ["O", "16h", 0, 0.0668, 0.2025]], "relaxed_in": "PBE+D3", "starting_structure": "a measured one from the Crystallography Open Database"}, "notes_on_the_results": {"notes": ["Stiffness: no reliable result. The energy jumps in a strained cell, as it does where the electrons end in another state, so the stresses give no reliable elastic constants.", "A linear fit to the stresses all the same gives, in GPa, C₁₁ = 487, C₁₂ = 373, C₁₃ = 314, C₃₃ = 271, C₄₄ = 31.3, C₆₆ = 16.3 (atoms relaxed under strains of about 2%, x along a and y in the plane of a and b). Hill's mean of those gives a bulk modulus of 304 GPa and a shear modulus of 28.3 GPa. These numbers may be far off, and don't count as results."], "on_the_method": {"caveats": ["D3's coefficients change steeply with this crystal's size, which may have given it a false cell, energy, modulus or magnetic order."]}}, "run_times": {"this_calculation": ["Our DFT code, PBE+D3 relaxation in a fixed cell for the elastic constants, 5 runs (12 atoms, 12×12×12 k-mesh, spin-polarised): from 47 s (3 steps) to 7.7 min (16 steps) on 16 vCPUs, summing to 16 min.", "Our DFT code, PBE+D3 single point for the elastic constants (12 atoms, 12×12×12 k-mesh, spin-polarised): 14 s on 16 vCPUs (AMD EPYC).", "Together these used 4.3 vCPU-hours."]}}